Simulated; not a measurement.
{"formula": "AgRhF4", "space_group": "C2/c", "property": "orbital make-up of the electronic states", "method": {"name": "r²SCAN, with Löwdin's projections of the states", "program": "our DFT code", "known_error": "In our tests on 61 crystals, our DFT code and VASP agreed within 0.05 eV on a centre and 1 point on a share nine times in ten, but another choice of orbitals often changes a share by 10 to 60% of itself, and typically moves a centre by 0.1 eV, or by 0.3 for an early metal's d and 0.7 for a metal's p."}, "notes": ["Our DFT code projects the states on free atoms' orbitals, made orthogonal by Löwdin's method, and our own script averages over energy, so counts and shares are approximate.", "A shell's centre is the mean energy of the middle 80% of its filled states, over all its element's atoms, and its marks are the means around their 10% and 90% points. Its count includes its share of the bonds, so a formally empty shell has one too.", "What a shell has below the lowest energy that is counted, as in the 2s bands of N, O and F, is left out, so its count can be short.", "Energies are from the valence-band top, and states are counted down to −12 eV. A shell may have gaps between its marks, so its centre is a mean and needn't be a level. Weight in a distant band can pull a mark far out, and the centre too.", "The shares of the highest filled and the lowest empty state are means over any states that are degenerate with them. Those within 0.3 eV can differ, since a flatter band nearby can outweigh that state.", "The rest of the states lies in shells that aren't named, such as most elements' outer s, or in no orbital, as between the atoms. Most metals' empty p shells aren't projected on, so their neighbours' counts and shares take in part of that weight.", "The remaining notes are on the crystal's structure and ground state.", "r²SCAN puts Cu's and Ag's filled d levels too high, so such a compound's gap is typically 1 to 2 eV too narrow, and can close."], "values": {"filled_shells": {"Ag 4d": {"electrons_per_atom": 9.9, "centre_eV": -1.34, "lower_mark_eV": -2.7, "upper_mark_eV": -0.6}, "Rh 4d": {"electrons_per_atom": 7.1, "centre_eV": -2.26, "lower_mark_eV": -6.8, "upper_mark_eV": -0.4}, "F 2p": {"electrons_per_atom": 5.6, "centre_eV": -4.95, "lower_mark_eV": -6.8, "upper_mark_eV": -2.4}}, "shares_within_0.3_eV_of_the_valence_band_top_percent": {"Ag 4d": 37, "Rh 4d": 36, "F 2p": 25, "the rest": 2}, "shares_within_0.3_eV_of_the_conduction_band_bottom_percent": {"Rh 4d": 67, "F 2p": 23, "Ag 4d": 1, "the rest": 9}, "shares_of_the_highest_filled_state_percent": {"Rh 4d": 37, "Ag 4d": 34, "F 2p": 27, "the rest": 2}, "shares_of_the_lowest_empty_state_percent": {"Rh 4d": 67, "F 2p": 19, "Ag 4d": 1, "the rest": 13}}, "structure": {"cell": {"a": 7.346, "b": 11.156, "c": 5.335, "beta": 127.99}, "sites": [["Ag", "4e", 0, 0.1803, 0.25], ["Rh", "4e", 0, 0.5668, 0.25], ["F", "8f", 0.1803, 0.3126, 0.7269], ["F", "8f", 0.1916, 0.4417, 0.2253]], "relaxed_in": "r²SCAN", "starting_structure": "a calculated one from the Alexandria database"}, "ground_state": {"method": "r²SCAN", "program": "our DFT code", "energy_above_hull_meV_per_atom": 48, "magnetic_order": "none"}, "notes_on_the_results": {"notes": ["The remaining notes are on the crystal's structure and ground state.", "Another structure of this formula, one built by analogy with a form of LiCoF₄, in space group P2_1/c, lies 43 meV per atom below the crystal."]}, "run_times": {"this_property": ["Our DFT code, r²SCAN single point with density of states (12 atoms, 6×6×6 k-mesh, 12×12×12 k-mesh for the density of states): 30 s on 16 vCPUs (AMD EPYC)."]}}